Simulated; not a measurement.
{"formula": "K6MnSe4", "space_group": "P6_3mc", "property": "band gap and magnetic moments under pressure", "method": {"name": "r²SCAN+rVV10, from cells of slightly less and more volume with the shape and atoms relaxed, at 0 K", "program": "dft", "known_error": "In our tests of r²SCAN on nine mostly stiff crystals without moments, the gap's dE/d ln V was on average 1.0 eV from the measured one and its dE/dP 7 meV per GPa, though a soft crystal's error per GPa can be many times that, and those tests say nothing of a magnet's slopes."}, "notes": ["The remaining notes are on the crystal's structure and ground state.", "Without a U, the gap in r²SCAN+rVV10 of a compound with moments on an open d shell can be several times too narrow.", "r²SCAN+rVV10 can choose the wrong magnetic order, or give one to a crystal that really has none."], "caution": "Some of these results are doubtful; see the notes after them.", "structure": {"cell": {"a": 10.207, "c": 7.835}, "sites": [["K", "6c", 0.1472, 0.8528, 0], ["K", "6c", 0.4732, 0.5268, 0.3186], ["Mn", "2b", "1/3", "2/3", 0.7016], ["Se", "2b", "1/3", "2/3", 0.0299], ["Se", "6c", 0.1948, 0.8052, 0.601]], "relaxed_in": "r²SCAN+rVV10", "starting_structure": "a measured one from the Crystallography Open Database"}, "values": {"gap_slope_with_pressure_meV_per_GPa": 40.4, "gap_slope_with_log_volume_eV": -0.89, "least_direct_gap_slope_with_log_volume_eV": -0.84, "log_moment_slope_with_log_volume": 0.02, "hydrostatic_bulk_modulus_GPa": 22.0}, "ground_state": {"method": "r²SCAN+rVV10", "program": "dft", "energy_above_hull_meV_per_atom": 0, "band_gap_eV": 1.85, "magnetic_order": "antiferromagnetic"}, "notes_on_the_results": {"notes": ["With 2% less and more volume (steps of 0.02 in ln V), and the shape and atoms relaxed, in the same magnetic order, the pressure changes by +0.46 and −0.42 GPa, which is a bulk modulus of 22.0 GPa. Each 1% of volume changes a by 0.24% and c by 0.52%.", "The r²SCAN+rVV10 gap changes by +18 meV when squeezed and by −18 meV when stretched, so dE/d ln V is −0.89 eV and dE/dP is 40.4 meV per GPa.", "The least direct gap changes by +16 meV when squeezed and by −17 meV when stretched, so its dE/d ln V is −0.84 eV and its dE/dP is 38.3 meV per GPa.", "The integral of the spin density's size, which is 0.46 μB per atom, changes by −0.04% when squeezed and by +0.03% when stretched, so d ln m/d ln V is 0.02.", "A slope of under 1 eV in the volume is within the method's error, so even its sign is unsure.", "The remaining notes are on the crystal's structure and ground state.", "The spins lie 7.1 Å or more apart and hardly couple, so they would be paramagnetic at all but the lowest temperatures."]}, "run_times": {"this_property": ["r²SCAN+rVV10 relaxation in a fixed cell, 7 runs (22 atoms, 80 k-points, spin-polarised): from 50 s (1 step) to 2.5 min (4 steps) on 16 vCPUs (Intel Xeon), summing to 10 min.", "r²SCAN+rVV10 single point with band energies, 3 runs (22 atoms, 80 k-points, bands at 23 k-points, spin-polarised): 51 to 84 s each on 16 vCPUs (Intel Xeon), summing to 3.2 min.", "Together these used 3.6 vCPU-hours."]}}